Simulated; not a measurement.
{"formula": "Na4Se3S", "space_group": "P3m1", "property": "Bader charges", "method": {"name": "r²SCAN, with Bader's analysis of the density", "program": "our DFT code", "known_error": "In our tests on over 100 crystals, our DFT code's and VASP's mean charges of an element differed by 0.01 e in the median, and by about 0.3 e at most, in perchlorates, where our DFT code's match a calculation with all the electrons."}, "notes": ["Sites are numbered by element in the order of the structure's list, and are given only where an element's atoms differ by 0.05 e or more.", "A Bader charge is not an oxidation state: in a salt it's usually smaller, and in an alloy it also counts how the atoms share the space.", "Our own script averages the atoms' charges, and gives any maximum of the density on a bond between two like atoms of a non-metal or metalloid to those atoms."], "structure": {"cell": {"a": 4.608, "c": 10.628}, "sites": [["Na", "1a", 0, 0, 0], ["Na", "1a", 0, 0, 0.492], ["Na", "1b", "1/3", "2/3", 0.234], ["Na", "1c", "2/3", "1/3", 0.7467], ["Se", "1b", "1/3", "2/3", 0.6301], ["Se", "1b", "1/3", "2/3", 0.86], ["Se", "1c", "2/3", "1/3", 0.3519], ["S", "1c", "2/3", "1/3", 0.1348]], "relaxed_in": "r²SCAN", "starting_structure": "a calculated one from the Open Quantum Materials Database"}, "values": {"mean_charges_e": {"Na": 0.86, "Se": -0.82, "S": -0.96}, "charges_of_unlike_sites_e": {"Se1": -0.85, "Se2": -0.86, "Se3": -0.75}, "mean_basin_volumes_Å3": {"Na": 9.8, "Se": 39.9, "S": 36.5}}, "ground_state": {"method": "r²SCAN", "program": "our DFT code", "energy_above_hull_meV_per_atom": 6, "magnetic_order": "none"}, "notes_on_the_results": {"notes": ["The remaining notes are on the crystal's structure and ground state.", "At its size, the gap in r²SCAN is typically 20 to 40% too narrow, by our tests, and can be under half the real one."]}, "run_times": {"this_property": ["Our DFT code, r²SCAN single point with Bader charges (8 atoms, 243 k-points): 20 s on 4 vCPUs (Intel Xeon)."]}}